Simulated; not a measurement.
{"formula": "BaAl2SnS6", "space_group": "C2/c", "property": "relaxed structure and formation energy", "method": {"name": "r²SCAN+rVV10", "program": "dft"}, "notes": ["A learned potential took the relaxation's first steps, and DFT finished it. No distortion of lower symmetry was looked for, except any that an order of spins or orbitals brings, so the crystal may be unstable against one.", "The values with spin–orbit coupling rest on a further run, with no atom moved. All the others leave it out.", "The hull is built from a list of measured and predicted phases of these elements, in the same method. Most of those were relaxed by a learned potential and then loosely by DFT, which in a few left the potential's cell as it was.", "A label such as S1 counts that element's sites, in the structure's order.", "The formation energy is relative to bcc Ba, fcc Al, grey Sn and orthorhombic S₈.", "Our list of phases has no other structure of this formula, so none was compared."], "caution": "Some of these results are doubtful; see the notes after them.", "values": {"formation_energy_eV_per_atom": -1.289, "energy_above_hull_meV_per_atom": 83, "cohesive_energy_eV_per_atom": 4.45, "band_gap_eV": 1.03, "gap_is_direct": true, "least_direct_gap_eV": 1.03, "density_g_per_cm3": 3.53, "volume_Å3_per_atom": 23.61, "magnetic_order": "none", "formation_energy_with_spin_orbit_eV_per_atom": -1.287, "band_gap_with_spin_orbit_eV": 1.0, "least_direct_gap_with_spin_orbit_eV": 1.0, "dimensions_of_bonding": 3, "is_polar": false, "nearest_neighbours_Å": {"Al–S": 2.21, "Sn–S": 2.51, "Ba–S": 3.15}, "neighbours": {"Ba": "8 S at 3.15 to 3.21 Å", "Al": "4 S at 2.21 to 2.27 Å [AlS₄ tetrahedron, angles 105 to 114°]", "Sn": "6 S (2 at 2.51, 2 at 2.59 and 2 at 2.73 Å) [SnS₆ octahedron, angles 77 to 114°]", "S1": "1 Al at 2.27 Å, 2 Sn at 2.59 and 2.73 Å and 1 Ba at 3.21 Å", "S2": "1 Al at 2.26 Å, 1 Sn at 2.51 Å (Al–S–Sn 129°) and 1 Ba at 3.17 Å", "S3": "2 Al at 2.21 and 2.25 Å (129° apart) and 2 Ba at 3.15 and 3.18 Å"}, "shortest_distances_of_other_pairs_Å": {"Ba–Al": 3.95}, "lowest_mixture_of_other_formulas": [{"formula": "BaAl2S4", "space_group": "Fddd", "share_of_atoms": 0.7, "formation_energy_eV_per_atom": -1.737, "structure_is_from": "OQMD"}, {"formula": "SnS2", "space_group": "P-3m1", "share_of_atoms": 0.3, "formation_energy_eV_per_atom": -0.521, "structure_is_from": "the Materials Project"}], "energy_above_that_mixture_meV_per_atom": 83}, "structure": {"cell": {"a": 12.638, "b": 11.273, "c": 6.945, "beta": 107.38}, "sites": [["Ba", "4e", 0, 0.1765, 0.25], ["Al", "8f", 0.2087, 0.0912, 0.7791], ["Sn", "4e", 0, 0.6034, 0.25], ["S", "8f", 0.1034, 0.4162, 0.1323], ["S", "8f", 0.1487, 0.2753, 0.6708], ["S", "8f", 0.1375, 0.0329, 0.0179]], "relaxed_in": "r²SCAN+rVV10", "before_relaxation": {"source": "a calculated one from the Alexandria database", "space_group": "C2/c", "cell": {"a": 12.978, "b": 13.087, "c": 7.011, "beta": 113.27}, "sites": [["Ba", "4e", 0, 0.1542, 0.25], ["Al", "8f", 0.2283, 0.0832, 0.8351], ["Sn", "4e", 0, 0.6834, 0.25], ["S", "8f", 0.0872, 0.3956, 0.0893], ["S", "8f", 0.1544, 0.2369, 0.691], ["S", "8f", 0.1553, 0.03, 0.0619]]}}, "notes_on_the_results": {"notes": ["The crystal's relaxation moved far from the starting structure.", "Through its 8 S, Ba shares edges with 2 Ba, 4 Al and 3 Sn, and corners with 4 Al. Through its 4 S, Al shares edges with 2 Ba, and corners with 2 Ba, 2 Al (Al–S–Al 129°) and 3 Sn. Through its 6 S, Sn shares edges with 3 Ba and 2 Sn, and corners with 6 Al.", "No moments survive from a start with parallel spins.", "The band gap is direct, at Γ.", "At its size, the gap in r²SCAN+rVV10 is typically 20 to 40% too narrow, by our tests, and can be under half the real one."], "on_the_method": {"known_error": "On compounds with a large volume per atom in our tests, it missed measured formation enthalpies by 0.06 eV per atom and volumes by 1.7% on average. Its competing phases and elements may have used any of our builds. Put on one zero, their energies agreed within 0.13 meV per atom in nine of ten, but about one magnetic run in fifty ended in another state."}}, "run_times": {"relaxation_and_ground_state": ["The learned potential PET-MAD, first guess at the structure, which DFT may not use (20 atoms): 12 s on 4 vCPUs (AMD EPYC).", "r²SCAN+rVV10 single point, 2 runs (20 atoms): 9 s (18 k-points, spin-polarised) and 11 s (90 k-points) on 16 vCPUs (AMD EPYC).", "r²SCAN+rVV10 single point (20 atoms, 12 k-points): 9 s on 4 vCPUs (AMD EPYC).", "r²SCAN+rVV10 relaxation, 2 runs (20 atoms): 7 s (24 k-points, 2 steps) and 17 s (18 k-points, 12 steps) on 16 vCPUs (AMD EPYC).", "r²SCAN+rVV10 single point with band energies, 3 runs (20 atoms, 24 k-points): from 9 s (bands at 11 k-points) to 16 s (bands at 67 k-points) on 16 vCPUs (AMD EPYC), summing to 35 s.", "r²SCAN+rVV10+SOC single point with band energies (20 atoms, 12 k-points, bands at 11 k-points): 17 s on 16 vCPUs (AMD EPYC).", "Together these used 27 vCPU-minutes."]}}